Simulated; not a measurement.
{"defect": "a dangling bond on C, backed by three Si", "passivant": "Br", "place": "0.9 Å into the 4H-SiC from interface 2, the C face, (000-1), of 4H-SiC under SiO₂", "stack": "SiO₂ on the polar faces of 4H-SiC", "series": ["one dangling bond's passivants (at H187, a dangling bond on C, backed by three Si) in a stack of SiO₂ on the polar faces of 4H-SiC, by the passivant", "Br on the dangling bonds in a stack of SiO₂ on the polar faces of 4H-SiC"], "model": "The clean cell has 282 atoms and is 11.1 × 11.1 Å in the plane. It repeats 15 Å of 4H-SiC and 11 Å of amorphous SiO₂, with no vacuum. In the plane the 4H-SiC has r²SCAN's lattice constant (a = 3.078 Å). The film is one small, fully bonded network of about 2.2 g/cm³, which stands in for the glass. Interface 1 has 11 Si–O bonds to the film, with one C adatom on three Si. Interface 2 has eight C–Si and three C–O bonds to the film. The cell is one of 48 networks that were annealed by switching bonds under a model of springs, with eight H atoms on chosen sorts of site. The learned potential PET-MAD relaxed the lowest, and r²SCAN chose among eight for a low energy, a clean gap, a small field in the channel and a usual density. The cell was aged until 47 anneals and pushes with PET-MAD proposed nothing that r²SCAN put 0.01 eV lower. r²SCAN then relaxed its atoms and its period. A real interface has many local structures, and this is only one.", "method": "Plane-wave PAW DFT in our DFT code, with waves that fade out about a cutoff of 510 eV and end at 561, the one k-point (¼, ¼, ¼) and 0.01 eV of Gaussian smearing. The meta-GGA r²SCAN and the screened hybrid HSE06 each relaxed all the atoms, at a fixed lattice. The learned potential PET-MAD, which knows no charge, relaxed 12 starts of the bare defect and 40 with the passivant, and proposed their forms. Rough neutral single points, and then the relaxed states' orbitals, suggested which charges could be stable with the Fermi level between about -1.6 and 4.7 eV on HSE06's scale below. No charge past ±4 was tried, nor past ±2 in a cell that differs from the clean one only by an O atom or an added H. r²SCAN relaxed the likeliest forms, and any that were built by rule, with the charge +1, 0 or −1 when bare and +2, +1 or 0 with the passivant. In each charge that the passivated one held, it also relaxed any new form among the lowest two that another learned potential found from those forms and 32 or more distortions. For the passivated defect that search had two rounds, whose starts and forms are counted together, repeats included. The second had more and other distortions, and handed up to twice as many forms to r²SCAN. HSE06 relaxed the lowest of them, and further starts. Each charge's lowest state was then solved again with a free spin and a search for lower electronic states. A charge counts only if it stays at the defect, and its periodic images are removed by this study's own solution of Komsa and Pasquarello's model for layered dielectrics. The single points are only of the charges that HSE06 holds. So small a cell can't show a shallow level. A layer's band edges are calculated apart, in the same functional on a k-mesh, and lined up by the potential at its inner atoms. They are the bulk material's, and lack a thin layer's confinement, though a monolayer's are those of the lone sheet. A crystal's have r²SCAN's shift from spin–orbit coupling, which nothing else has, and a glass's lie in the tails of its bands. No energy has vibrations or temperature.", "known_errors": "Against 10 measured activation energies of H₂'s reaction with dangling bonds and of the H's loss, with zero-point terms, HSE06 was 0.35 eV off on average (16% of their size). That missed our marks, but beat predicting no change between like cases. The others' mean misses were: HISS 0.36 eV (17%), r²SCAN 0.39 eV (18%). At the Si and Ge of a channel, its barriers counted from H₂ in the gas were on average 0.33 eV too low (21%), and its energies to free an H atom 0.48 eV too high (18%). Some of the measured barriers count from H₂ dissolved in the oxide, which could move that first error by 0.1 eV (6%) either way. Those are all in Si, SiGe, SiC or SiO₂, and no other material's, passivant's or step's energy was checked. r²SCAN's anharmonic X–H stretches were on average 2.6% from 12 measured ones, some of them on free surfaces. That failed our check, as it did no better between like cases than predicting no change. Against 10 measured levels of dangling bonds at Si and SiC under SiO₂, HSE06 was 0.58 eV off on average (28% of the gap). That failed our check, as it did no better between like cases than predicting no change. On Si its +1/0 levels were on average 0.31 eV too low (28%), and its 0/−1 levels 0.13 eV too high (12%). On SiC those of a C adatom over a second-layer C, which may not be the measured centre, were 2.01 eV too high (62%). On the hollow site, which was tried afterwards, its +1/0 level was 0.43 eV too low (13%), and its 0/−1 level 0.92 eV too high (28%). Against 46 measured levels of main-group defects in bulk crystals, placed in the middle of such stacks' channels, HSE06 gave a value for 43, and was 0.13 eV off on average (7% of the gap). That missed our marks, but beat predicting no change between like cases. Against 24 measured levels of transition metals placed likewise, HSE06 was 0.18 eV off on average (13% of the gap). That passed our check. Against 9 measured levels in insulators, which are less surely assigned, HSE06 gave a value for 7, and was 0.54 eV off on average (8% of the insulator's calculated gap), mostly too low. That missed our marks, but beat predicting no change between like cases. Against 36 measured valence offsets at insulators, HSE06 was 0.73 eV off on average (36% of their size), mostly too low. That missed our marks, but beat predicting no change between like cases. HSE06's isotropic hyperfine couplings were a median of 22% from 9 measured ones. That missed our marks, but beat predicting no change between like cases. This stack's HSE06 barrier for holes from 4H-SiC into amorphous SiO₂, at its (0001) face, is 0.64 eV (23%) under the median of 4 laboratories' measurements, which span 1.1 eV. This stack's HSE06 barrier for electrons from the valence edge of 4H-SiC into amorphous SiO₂, at its (0001) face, is 0.72 eV (12%) under one laboratory's measurement. A 4×4 k-mesh moved r²SCAN's formation energies of seven defects by up to 0.03 eV (about 1%) in a stack on Si that is 12 Å wide, and a Si vacancy's by 0.18 eV (about 5%) in one of 11 Å. The search for forms had one round unless the method says two, and it can miss a lower one, above all in a glass. After one round, a harder search put some charge over 0.1 eV lower in r²SCAN in 18 of 70 random defects, by 0.55 eV on average (19% of those formation energies) and up to 1.3. After two, a third round did so in 8 of 50 others, by 0.47 eV on average (23% of those formation energies) and up to 1.0. A state with fewer than two unpaired electrons had our DFT code's light search for lower electronic states, and its standard one lowered none of 180 such states. In 139 defects, VASP's r²SCAN levels on the same structures differed by 0.02 eV on average (0.8% of the first layer's HSE06 gap). In 73 cases drawn at random, a wider search from another seed found a passivated form over 0.1 eV lower in r²SCAN for 21, by up to 3.44 eV (74% of its binding energy). In 69 cases, VASP's r²SCAN binding energy on the same structures differed by 0.03 eV on average (0.5%).", "notes": ["The stack was built round an H atom at this site, so a larger passivant may have less room than one that was there as the insulator grew.", "In each charge the search preferred forms in which the passivant stays as a cap on that atom. One with other bonds can be lower.", "Bare: At a level outside the gap of 4H-SiC, one of the two charges would in time give its carrier to those bands. It stays at the defect here, since this thin cell's gap is wider or its own atoms hold it.", "With the passivant: The defect may have further levels in its own layer's wider gap, since a charge whose orbital lies in the bands of 4H-SiC can't be kept on it here.", "With the passivant: In charge +1 it lies 0.1 Å into the amorphous SiO₂ from interface 2, the C face, (000-1), of 4H-SiC under SiO₂.", "With the passivant: In charge 0 it lies 0.1 Å into the amorphous SiO₂ from interface 2, the C face, (000-1), of 4H-SiC under SiO₂."], "conventions": "Edges, levels and orbitals count from each functional's own valence edge of 4H-SiC, where that layer comes nearest to the bare defect. A built-in field makes that edge vary with depth, which moves any energy that changes the charge. A binding energy is what it takes to remove the passivant, and a reaction energy is negative where passivation gives energy off. An energy at an edge or at mid-gap has the Fermi level there in 4H-SiC, and each defect in its lowest held charge. Atoms keep their numbers in the clean stack, added ones follow those, and z runs across the layers. Each near atom is at its periodic image nearest the defect, so a bond may cross the cell's edge. An IAO charge is an atom's charge in our DFT code's intrinsic atomic orbitals.", "band_edges_eV": {"HSE06": {"4H-SiC": {"valence": 0.0, "conduction": 3.13}, "amorphous SiO₂": {"valence": -2.36, "conduction": 5.11}}, "HISS": {"4H-SiC": {"valence": 0.0, "conduction": 3.67}, "amorphous SiO₂": {"valence": -2.67, "conduction": 5.87}}, "TASK": {"4H-SiC": {"valence": 0.0, "conduction": 2.96}, "amorphous SiO₂": {"valence": -2.12, "conduction": 6.38}}, "r²SCAN": {"4H-SiC": {"valence": 0.0, "conduction": 2.6}, "amorphous SiO₂": {"valence": -1.92, "conduction": 4.44}}, "G₀W₀ from HSE06, in the bulk crystal, on HSE06's scale, with no like correction to the defect's levels": {"known_error": "G₀W₀'s edges aren't shown to be better than the hybrids'. It has no vertex terms or vibrations, its gap of Si is 1.41 eV, or 26% over the 1.12 measured at room temperature, and a start from r²SCAN made seven crystals' gaps 6 to 15% narrower.", "4H-SiC": {"valence": -0.68, "conduction": 3.01}}}, "binding_energy_eV": {"against a free Br atom": {"with both in charge +1": {"HSE06": 1.55, "HISS": 1.51}, "with both in charge 0": {"HSE06": 1.39, "HISS": 1.4, "r²SCAN": 1.48}, "at the valence edge": {"HSE06": 1.41, "HISS": 1.42, "r²SCAN": 1.48}, "at mid-gap": {"HSE06": 1.39, "HISS": 1.4, "r²SCAN": 1.48}, "at the conduction edge": {"HSE06": 0.1, "HISS": -0.01, "r²SCAN": 0.33}}}, "reaction_energy_at_mid-gap_eV": {"exchanging atoms with Br₂ molecules": {"HSE06": -0.25, "HISS": -0.33, "r²SCAN": -0.33}, "from HBr, giving off 1/2 H₂": {"HSE06": 0.29, "HISS": 0.23, "r²SCAN": 0.2}}, "effect on the gap of 4H-SiC": {"bare, it has a deep level in the gap; with the passivant, it has a deep level in the gap": ["HSE06", "HISS"], "bare, it has a deep level in the gap; with the passivant, it is neutral across the gap": ["TASK", "r²SCAN"]}, "lowest_held_charges_as_the_Fermi_level_rises_through_that_gap": {"bare": {"HSE06": ["0", "−1"], "HISS": ["0", "−1"], "TASK": ["0", "−1"], "r²SCAN": ["0", "−1"]}, "passivated": {"HSE06": ["+1", "0"], "HISS": ["+1", "0"], "TASK": ["0"], "r²SCAN": ["0"]}}, "charge_transition_levels_eV": {"bare": {"+1/0": {"HSE06": -0.14, "HISS": -0.1, "TASK": -0.33}, "0/−1": {"HSE06": 1.84, "HISS": 2.27, "TASK": 1.44, "r²SCAN": 1.45}}, "passivated": {"+1/0": {"HSE06": 0.01, "HISS": 0.02, "TASK": -0.09, "r²SCAN": -0.02}}}, "agreement_of_the_functionals": {"spread_of_the_binding_energy_at_mid-gap": "0.09 eV, or 6% of HSE06's binding energy", "all_give_the_reaction_with_the_elements_one_sign": true}, "bare_at_mid-gap_in_HSE06": [{"charge": "0", "net_spin_moment_mu_B": 1, "atoms": [{"atom": "C2", "bonds_angstrom": {"Si17": 1.838, "Si19": 1.848, "Si16": 1.849}, "bond_angles_degrees": [112.6, 116.1, 116.9], "iao_charge": -0.82, "iao_charge_in_the_clean_stack": -0.99}], "largest_move_of_a_host_atom_angstrom": {"within 5 Å": 0.16, "beyond": 0.01}, "hirshfeld_spins": {"C2": 0.61}, "hyperfine_couplings_MHz": [{"atom": "C2", "isotope": "C-13", "isotropic": 101.1, "principal_values": [35.8, 35.9, 231.6]}, {"atom": "Si19", "isotope": "Si-29", "isotropic": 34.0, "principal_values": [32.8, 33.3, 36.1]}, {"atom": "C34", "isotope": "C-13", "isotropic": 24.8, "principal_values": [20.0, 20.2, 34.2]}, {"atom": "Si16", "isotope": "Si-29", "isotropic": 31.7, "principal_values": [30.5, 31.2, 33.4]}], "localised_orbitals": [{"eV": 2.3, "spin": "down", "filling": 0.0, "share_on_the_near_atoms": 0.88, "largest_shares": {"C2": 0.56}}], "included_correction_for_periodic_images_eV": 0.0}], "passivated_in_HSE06": [{"charge": "+1", "net_spin_moment_mu_B": 1, "atoms": [{"atom": "Br283", "bonds_angstrom": {"C2": 1.913}, "iao_charge": 0.26}, {"atom": "C2", "bonds_angstrom": {"Si19": 1.89, "Si17": 1.895, "Br283": 1.913, "Si16": 1.927}, "bond_angles_degrees": [100.2, 106.6, 107.0, 113.0, 114.3, 115.2], "iao_charge": -0.81, "iao_charge_in_the_clean_stack": -0.99}], "new_bonds_angstrom": {"C2–Br283": 1.91}, "largest_move_of_a_host_atom_angstrom": {"within 5 Å": 0.28, "beyond": 0.13}, "hirshfeld_spins": {"O256": 0.17, "Br283": 0.15, "C3": 0.13, "C2": 0.09}, "hyperfine_couplings_MHz": [{"atom": "Br283", "isotope": "Br-79", "isotropic": 29.8, "principal_values": [-133.6, -130.7, 353.7]}, {"atom": "O256", "isotope": "O-17", "isotropic": -39.5, "principal_values": [-107.1, -5.9, -5.4]}, {"atom": "C3", "isotope": "C-13", "isotropic": 6.5, "principal_values": [-11.9, -11.6, 42.8]}, {"atom": "C2", "isotope": "C-13", "isotropic": 10.2, "principal_values": [-2.4, -2.0, 35.1]}], "localised_orbitals": [{"eV": 0.11, "spin": "down", "filling": 0.0, "share_on_the_near_atoms": 0.66, "largest_shares": {"O256": 0.15, "Br283": 0.15, "C3": 0.13, "C2": 0.09}}], "included_correction_for_periodic_images_eV": 0.09}, {"charge": "0", "net_spin_moment_mu_B": 0, "atoms": [{"atom": "Br283", "bonds_angstrom": {"C2": 1.943}, "iao_charge": 0.13}, {"atom": "C2", "bonds_angstrom": {"Si17": 1.864, "Si19": 1.876, "Si16": 1.883, "Br283": 1.943}, "bond_angles_degrees": [97.9, 104.8, 110.5, 113.1, 114.5, 114.8], "iao_charge": -0.84, "iao_charge_in_the_clean_stack": -0.99}], "new_bonds_angstrom": {"C2–Br283": 1.94}, "largest_move_of_a_host_atom_angstrom": {"within 5 Å": 0.34, "beyond": 0.12}, "included_correction_for_periodic_images_eV": 0.0, "near_atoms_angstrom": {"C2": [0.09, -0.14, 0.96], "Br283": [-0.09, 0.14, -0.96], "Si17": [-1.22, 1.06, 1.52], "Si19": [1.85, 0.37, 1.36], "Si16": [-0.35, -1.9, 1.48], "C3": [-0.86, 2.78, 0.86], "O266": [1.85, -1.79, -1.61], "O256": [-1.2, 2.76, -0.54], "C13": [-2.89, 0.5, 0.89], "C7": [2.24, 2.1, 0.61], "C1": [-2.06, -2.42, 0.85], "O246": [-2.57, -1.25, -1.64], "C11": [0.94, -3.07, 0.84], "C5": [3.13, -0.9, 0.74], "O251": [-0.57, -2.95, -1.57], "O260": [-0.53, 1.09, -3.48], "C32": [-1.2, 1.09, 3.39], "C34": [1.82, 0.37, 3.28], "C31": [-0.34, -1.87, 3.36]}}], "charges_tried_and_not_held_with_the_passivant": {"HSE06": {"+2": "a hole lay in the stack's own filled states, wholly or in part"}, "r²SCAN": {"+2": "a hole lay in the stack's own filled states, wholly or in part"}}, "run_times": ["r²SCAN relaxation in our DFT code, 4 runs (281 to 282 atoms): 48 to 709 s each on 16 vCPUs (AMD EPYC, Intel Xeon).", "search of the defect's forms with the learned potential PET-MAD, 3 runs (281 to 282 atoms): 285 to 384 s each on 16 vCPUs (AMD EPYC, Intel Xeon).", "r²SCAN single point with a search for lower states in our DFT code, 4 runs (281 to 282 atoms): 93 to 405 s each on 16 vCPUs (AMD EPYC).", "r²SCAN rough single points on the proposed forms in our DFT code, 2 runs (281 to 282 atoms): 41 to 81 s each on 16 vCPUs (AMD EPYC, Intel Xeon 6975P-C).", "HSE06 relaxation in our DFT code, 4 runs (281 to 282 atoms): 199 to 907 s each on 16 vCPUs (AMD EPYC, AMD EPYC 9755).", "HSE06 single point with a search for lower states in our DFT code (282 atoms): 29 s on one H200.", "HSE06 single point with a search for lower states in our DFT code, 3 runs (281 atoms): 420 to 914 s each on 32 vCPUs (AMD EPYC, Intel Xeon).", "HISS single point with a search for lower states in our DFT code, 3 runs (281 atoms): 651 to 713 s each on 32 vCPUs (AMD EPYC, Intel Xeon).", "HISS single point with a search for lower states in our DFT code (282 atoms): 53 s on one H200.", "TASK single point with a search for lower states in our DFT code, 4 runs (281 to 282 atoms): 84 to 667 s each on 16 vCPUs (AMD EPYC, Intel Xeon 6975P-C).", "r²SCAN relaxation in our DFT code, 4 runs (282 atoms): 11 to 15 s each on one H100.", "relaxations with a learned potential, and not DFT, 4 runs (282 atoms): 7 to 11 s each on one shared H100.", "r²SCAN single point with a search for lower states in our DFT code, 2 runs (282 atoms): 11 to 14 s each on one H100.", "HSE06 relaxation in our DFT code, 3 runs (282 atoms): 14 to 34 s each on one H100.", "HSE06 single point with a search for lower states in our DFT code, 2 runs (282 atoms): 35 to 38 s each on one H100.", "HISS single point with a search for lower states in our DFT code, 2 runs (282 atoms): 46 to 51 s each on one H100.", "TASK single point with a search for lower states in our DFT code, 2 runs (282 atoms): 11 to 15 s each on one H100."]}